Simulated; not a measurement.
{"material": "amorphous SiO₂/largely crystalline HfO₂ with an oxide layer of 50% Ce and 50% Dy", "family": "dipole layers between amorphous silica and largely crystalline hafnia", "design": {"dopant": "Ce", "codopant": "Dy", "share": 50}, "added_cations_1e14_per_cm2": {"Ce": 3.63, "Dy": 3.63}, "method": "Learned potentials made this structure. NEP89 quenched the two films, and PET-MAD relaxed them, and then, with every mass set to 25 u, melted the middle of the stack at 5000 K, held it at 3200 K for 4.5 ps, cooled it to 1400 K in 9 ps and then to 100 K, and relaxed it. r²SCAN in our DFT code at 500 eV (PAW, Γ point, dipole correction) then relaxed it for up to 12 steps, towards 0.12 eV/Å. Atoms tagged 0 stayed where the potentials put them, and those tagged 2 moved as one body. The undoped stacks' and crystalline oxides' values were calculated beforehand in our DFT code, with the same PAW files. A threshold shift is the vacuum step of a blank, which is the same stack with a layer of HfO₂, less this stack's. The learned potential is poor for open 4f shells, so it melted Y in place of Dy, and only the DFT relaxation tells the two apart. There Dy is trivalent, with its 4f electrons held in the core, so their levels are left out of the gap.", "check_against_measurements": "This method missed its check: for six elements, differences between mean shifts were 0.32 V off, where 0.25 was allowed and predicting no change gives 0.44. That supports a large change's direction, and not its size. The other quantities are unchecked. No measured shift was compared for Ce. Measured with Dy alone, in other stacks: about −0.25 V from a 1 nm cap, of which an unknown share reached the interface (Van Elshocht et al., Journal of Vacuum Science and Technology B 27, 209, 2009).", "limits": "There is no silicon channel, gate metal or fixed charge, and the layer was put at the interface by hand. The potentials have no explicit long-range electrostatics. PET-MAD's energies favour large dipoles more than r²SCAN's do, so it probably exaggerates differences between layers. The slab's free faces can set its gap. The melt's height is fixed by an assumed volume for each oxide, which the added thickness mostly repeats.", "note": "This is one small glass. Its step scatters from glass to glass by 0.6 to 1.2 V, depending on the layer, so only the mean of many is a prediction. A state's shares are as our DFT code divides it among the atoms, and another division would give other shares.", "caution": "Some of these results are doubtful; see the notes after them.", "zero_of_the_shifts": "The blank only adds HfO₂ to HfO₂, which should shift nothing, yet its vacuum step lies 0.26 ± 0.05 V from that of the stack with no layer, for an unknown cause. So the zero of these shifts is unsure by about that much, and those from the blank were mostly more negative than the measured ones.", "threshold_shift_of_all_cells_V": {"mean": -0.493, "standard_error": 0.064, "cells": 121, "mean_from_the_stack_with_no_layer": -0.224}, "r2SCAN": {"vacuum_step_hafnia_less_silica_eV": -1.917, "slab_gap_eV": 1.373, "highest_filled_state_shares": {"O": 0.94, "Si": 0.03, "Hf": 0.0, "Dy": 0.01, "Ce": 0.02}, "lowest_empty_state_shares": {"O": 0.05, "Si": 0.0, "Hf": 0.0, "Dy": 0.0, "Ce": 0.95}, "threshold_shift_V": 0.294, "largest_force_left_eV_per_angstrom": 0.108, "dopants": {"Ce": {"effective_coordination_number": 5.21, "oxygen_bond_angstrom": 2.243, "share_of_its_oxygens_on_Si": 0.53, "share_of_its_oxygens_on_Hf": 0.53}, "Dy": {"effective_coordination_number": 4.89, "oxygen_bond_angstrom": 2.211, "share_of_its_oxygens_on_Si": 0.5, "share_of_its_oxygens_on_Hf": 0.59}}, "Si_O_Si_bridges": 39, "oxygens_on_one_Si": 18, "O_O_bonds": 0}, "structure_from_the_learned_potentials": {"cell_angstrom": [10.5, 10.5, 29.0], "elements": "O Si O Si O O O Si Si Si Si O O O O O O O Si O O O O O O O O Si Si O O O Si Si Si Si O O O O O Si O Si Si O O Si O O O Si Si Si O O Si O O O O O O O O O O Si Si O O Si O O O O Hf O Hf O Hf O O O O O O O Hf O O O O Hf O Hf Hf Hf Hf Hf O O O O O O O O Hf Hf O O O O O O O O Hf Hf O O Hf O Hf O O Hf O Hf O Hf O O Hf O Hf O Hf Hf O Hf O O O O Dy Ce O O O Ce Dy O O O O O Dy O O Ce O Dy O Ce", "tags": "1110001101110111100011001101110100101100111100011110000000010000010000011221121111111212211212212211222212111121112221121222222221121121221211221111111111111111111111", "positions_angstrom": [[6.223, 4.095, 11.806], [3.146, 8.401, 16.454], [8.255, 0.953, 10.003], [8.991, 2.382, 6.15], [5.299, 9.043, 7.049], [9.316, 6.219, 5.064], [0.608, 5.966, 13.092], [7.911, 6.305, 14.341], [4.609, 7.704, 7.632], [2.434, 3.306, 10.969], [4.885, 4.92, 12.312], [1.908, 10.093, 9.936], [9.418, 9.768, 7.411], [10.419, 0.79, 11.044], [7.232, 5.256, 9.66], [3.854, 8.576, 15.017], [4.258, 5.303, 9.275], [3.86, 3.095, 7.937], [1.38, 1.75, 6.509], [6.755, 5.609, 5.056], [4.419, 8.318, 17.48], [4.679, 7.804, 9.24], [10.026, 8.776, 5.063], [5.055, 3.831, 5.797], [9.257, 0.122, 15.374], [2.83, 10.03, 19.769], [8.08, 2.36, 7.504], [4.021, 6.653, 10.184], [7.149, 3.884, 10.509], [8.636, 4.864, 14.073], [10.437, 7.407, 7.262], [6.514, 2.753, 9.518], [5.292, 5.45, 5.73], [2.692, 6.386, 6.081], [2.641, 0.847, 9.219], [8.342, 5.941, 8.69], [4.814, 6.365, 11.554], [9.729, 5.805, 9.521], [0.071, 2.704, 6.422], [8.96, 0.892, 5.445], [2.026, 4.125, 9.606], [2.383, 2.964, 15.323], [8.64, 3.27, 10.997], [0.515, 9.831, 10.667], [9.948, 10.167, 5.913], [8.339, 5.241, 7.249], [8.464, 3.611, 5.231], [7.395, 1.605, 8.785], [6.877, 7.248, 13.584], [2.475, 6.939, 10.407], [3.573, 4.03, 11.854], [4.161, 2.634, 6.415], [5.199, 0.071, 7.564], [8.218, 5.172, 5.63], [0.951, 0.298, 5.911], [2.693, 2.35, 5.743], [10.4, 7.28, 5.631], [2.547, 5.174, 7.174], [3.906, 0.121, 8.542], [10.269, 8.749, 9.659], [8.208, 7.57, 8.53], [5.4, 6.366, 7.097], [3.919, 6.022, 5.047], [6.625, 0.3, 8.272], [1.715, 1.569, 8.072], [2.971, 1.874, 10.428], [4.995, 1.237, 6.438], [9.597, 8.398, 8.261], [3.162, 4.442, 8.502], [3.12, 7.67, 6.975], [1.366, 6.71, 5.229], [9.021, 1.665, 11.253], [7.238, 5.901, 15.8], [1.759, 9.709, 23.949], [1.76, 6.212, 23.953], [10.247, 5.955, 16.368], [4.044, 4.393, 19.753], [1.757, 2.709, 23.95], [6.619, 10.061, 18.16], [2.128, 7.603, 19.061], [4.156, 0.981, 19.872], [4.966, 6.095, 20.25], [2.847, 2.528, 19.753], [7.779, 4.456, 18.194], [7.914, 1.162, 18.032], [4.164, 4.462, 21.94], [2.159, 9.642, 16.942], [9.413, 4.467, 21.939], [2.91, 7.96, 23.525], [5.373, 2.789, 20.293], [9.528, 2.864, 15.567], [9.417, 7.959, 21.94], [6.218, 0.132, 16.107], [2.906, 0.96, 23.522], [6.685, 0.962, 22.136], [0.691, 6.915, 14.847], [0.324, 9.71, 22.42], [5.574, 6.211, 22.424], [0.905, 6.238, 18.151], [9.039, 7.91, 19.894], [9.41, 0.966, 21.937], [1.439, 4.462, 22.135], [9.45, 9.714, 23.888], [9.448, 2.714, 23.89], [0.021, 6.15, 20.152], [9.452, 6.211, 23.895], [3.957, 2.92, 15.304], [8.829, 1.505, 12.862], [1.233, 9.419, 18.801], [8.977, 4.597, 19.872], [6.689, 4.463, 22.134], [7.09, 8.465, 17.118], [0.055, 2.661, 20.278], [10.262, 4.325, 18.212], [4.16, 0.961, 21.94], [7.011, 6.211, 23.953], [4.201, 9.712, 23.897], [5.472, 9.791, 20.107], [6.605, 2.798, 18.481], [8.156, 0.962, 23.521], [10.228, 8.022, 18.259], [4.201, 6.209, 23.893], [8.16, 7.96, 23.524], [1.444, 7.961, 22.134], [2.906, 4.459, 23.524], [7.008, 2.713, 23.951], [6.691, 7.96, 22.136], [5.57, 2.712, 22.423], [7.01, 9.71, 23.95], [9.216, 0.998, 19.733], [10.491, 9.719, 20.361], [5.572, 9.71, 22.424], [8.081, 9.689, 19.614], [8.027, 2.705, 20.022], [0.321, 2.712, 22.42], [1.526, 1.921, 14.36], [8.158, 4.462, 23.523], [1.435, 0.961, 22.133], [1.252, 2.918, 18.633], [0.323, 6.212, 22.424], [2.289, 4.797, 18.717], [8.741, 4.499, 16.43], [4.166, 7.967, 21.942], [4.198, 2.711, 23.892], [9.183, 7.364, 14.482], [5.03, 4.125, 18.074], [0.52, 6.655, 10.965], [7.577, 1.396, 15.062], [7.276, 9.941, 13.835], [4.974, 5.147, 13.871], [5.27, 1.17, 18.249], [0.046, 3.664, 13.578], [0.772, 0.552, 15.906], [2.144, 7.06, 16.432], [1.875, 2.396, 16.807], [0.292, 0.867, 18.306], [1.647, 4.387, 14.984], [7.947, 6.319, 20.009], [5.235, 4.524, 15.848], [0.381, 8.844, 11.944], [0.681, 8.926, 14.69], [9.31, 9.417, 13.551], [1.041, 3.288, 11.781], [4.156, 8.014, 19.673], [6.903, 3.143, 16.253], [6.043, 8.566, 15.27]]}, "structure_after_r2SCAN": {"cell_angstrom": [10.5, 10.5, 29.0], "elements": "O Si O Si O O O Si Si Si Si O O O O O O O Si O O O O O O O O Si Si O O O Si Si Si Si O O O O O Si O Si Si O O Si O O O Si Si Si O O Si O O O O O O O O O O Si Si O O Si O O O O Hf O Hf O Hf O O O O O O O Hf O O O O Hf O Hf Hf Hf Hf Hf O O O O O O O O Hf Hf O O O O O O O O Hf Hf O O Hf O Hf O O Hf O Hf O Hf O O Hf O Hf O Hf Hf O Hf O O O O Dy Ce O O O Ce Dy O O O O O Dy O O Ce O Dy O Ce", "tags": "1110001101110111100011001101110100101100111100011110000000010000010000011221121111111212211212212211222212111121112221121222222221121121221211221111111111111111111111", "positions_angstrom": [[6.221, 4.089, 11.794], [2.888, 8.376, 16.502], [8.187, 0.94, 10.021], [8.991, 2.382, 6.15], [5.299, 9.043, 7.049], [9.316, 6.219, 5.064], [0.327, 5.872, 13.025], [7.746, 6.174, 14.455], [4.609, 7.704, 7.632], [2.43, 3.295, 10.965], [4.882, 4.895, 12.319], [1.915, 10.076, 9.944], [9.418, 9.768, 7.411], [10.442, 0.885, 10.863], [7.233, 5.265, 9.669], [3.597, 8.472, 15.054], [4.246, 5.3, 9.294], [3.86, 3.095, 7.937], [1.38, 1.75, 6.509], [6.755, 5.609, 5.056], [4.148, 8.404, 17.558], [4.661, 7.792, 9.246], [10.026, 8.776, 5.063], [5.055, 3.831, 5.797], [9.102, -0.033, 15.39], [2.518, 9.957, 19.784], [8.08, 2.36, 7.504], [4.015, 6.645, 10.204], [7.14, 3.885, 10.493], [8.42, 4.707, 14.141], [10.437, 7.407, 7.262], [6.503, 2.764, 9.501], [5.292, 5.45, 5.73], [2.692, 6.386, 6.081], [2.635, 0.837, 9.216], [8.342, 5.941, 8.69], [4.817, 6.349, 11.577], [9.727, 5.807, 9.529], [0.071, 2.704, 6.422], [8.96, 0.892, 5.445], [2.023, 4.114, 9.606], [2.109, 3.085, 15.372], [8.63, 3.264, 11.008], [0.494, 9.88, 10.644], [9.948, 10.167, 5.913], [8.339, 5.241, 7.249], [8.464, 3.611, 5.231], [7.38, 1.61, 8.773], [6.782, 7.192, 13.69], [2.476, 6.932, 10.481], [3.574, 4.012, 11.851], [4.161, 2.634, 6.415], [5.199, 0.071, 7.564], [8.218, 5.172, 5.63], [0.951, 0.298, 5.911], [2.693, 2.35, 5.743], [10.4, 7.28, 5.631], [2.547, 5.174, 7.174], [3.906, 0.121, 8.542], [10.287, 8.742, 9.657], [8.208, 7.57, 8.53], [5.4, 6.366, 7.097], [3.919, 6.022, 5.047], [6.625, 0.3, 8.272], [1.715, 1.569, 8.072], [2.966, 1.858, 10.437], [4.995, 1.237, 6.438], [9.597, 8.398, 8.261], [3.162, 4.442, 8.502], [3.12, 7.67, 6.975], [1.366, 6.71, 5.229], [9.025, 1.648, 11.206], [7.107, 5.772, 15.911], [1.428, 9.6, 24.002], [1.429, 6.102, 24.006], [10.073, 5.784, 16.453], [3.785, 4.282, 19.793], [1.426, 2.6, 24.002], [6.315, 9.932, 18.155], [1.832, 7.549, 19.121], [3.882, 0.865, 19.918], [4.661, 6.0, 20.305], [2.583, 2.425, 19.802], [7.516, 4.306, 18.231], [7.639, 1.038, 18.086], [3.833, 4.352, 21.993], [1.845, 9.603, 16.934], [9.082, 4.358, 21.991], [2.579, 7.851, 23.578], [5.094, 2.669, 20.336], [9.354, 2.684, 15.618], [9.086, 7.85, 21.993], [6.009, 0.095, 16.08], [2.575, 0.85, 23.575], [6.354, 0.853, 22.189], [0.56, 6.636, 14.901], [-0.007, 9.6, 22.473], [5.244, 6.102, 22.477], [0.638, 6.157, 18.246], [8.745, 7.809, 19.938], [9.079, 0.857, 21.99], [1.108, 4.352, 22.188], [9.119, 9.604, 23.941], [9.117, 2.604, 23.942], [-0.281, 6.052, 20.218], [9.121, 6.102, 23.948], [3.675, 3.048, 15.401], [8.882, 1.46, 12.817], [0.929, 9.351, 18.81], [8.672, 4.49, 19.927], [6.358, 4.353, 22.187], [6.812, 8.391, 17.058], [-0.247, 2.55, 20.341], [9.979, 4.217, 18.3], [3.829, 0.852, 21.992], [6.68, 6.102, 24.005], [3.87, 9.603, 23.95], [5.167, 9.687, 20.172], [6.33, 2.663, 18.526], [7.824, 0.852, 23.574], [9.942, 7.916, 18.308], [3.87, 6.099, 23.946], [7.829, 7.851, 23.576], [1.113, 7.851, 22.186], [2.575, 4.35, 23.576], [6.677, 2.604, 24.003], [6.36, 7.85, 22.188], [5.24, 2.603, 22.476], [6.679, 9.6, 24.003], [8.912, 0.888, 19.772], [10.185, 9.633, 20.388], [5.241, 9.601, 22.477], [7.763, 9.559, 19.627], [7.728, 2.586, 20.082], [-0.01, 2.602, 22.473], [1.328, 2.002, 14.399], [7.827, 4.352, 23.576], [1.104, 0.851, 22.186], [0.978, 2.841, 18.735], [-0.008, 6.103, 22.477], [2.008, 4.718, 18.837], [8.567, 4.319, 16.509], [3.835, 7.857, 21.995], [3.867, 2.601, 23.945], [9.066, 7.151, 14.586], [4.785, 4.028, 18.119], [0.491, 6.703, 10.965], [7.451, 1.299, 15.019], [7.147, 9.945, 13.82], [4.976, 5.06, 13.891], [4.98, 1.051, 18.273], [-0.184, 3.586, 13.451], [0.529, 0.659, 15.97], [1.948, 6.988, 16.526], [1.551, 2.522, 16.838], [0.025, 0.823, 18.32], [1.388, 4.497, 14.949], [7.655, 6.214, 20.026], [5.122, 4.491, 15.925], [0.284, 8.958, 11.958], [0.523, 8.673, 14.668], [9.213, 9.171, 13.653], [1.048, 3.262, 11.808], [3.848, 7.926, 19.731], [6.698, 3.008, 16.259], [5.797, 8.594, 15.182]]}, "notes_on_the_results": {"known_limit": "Where our DFT code holds a lanthanide's 4f shell in the core, it uses pslibrary's PAW files with an added f projector. That projector was set by agreement with VASP, so a repeat in VASP isn't wholly independent. "}, "run_times": ["melt and quench of 2 cells with the learned potential PET-MAD, 64 runs (166 atoms): 2,069 to 6,482 s each on 4 vCPUs (AMD EPYC, Intel Xeon).", "r²SCAN relaxation in our DFT code, 128 runs (166 atoms): 449 to 12,205 s each on 16 vCPUs (AMD EPYC, Intel Xeon).", "HSE06 single point in our DFT code, 3 runs (166 atoms): 586 to 864 s each on 16 vCPUs (AMD EPYC, Intel Xeon)."]}